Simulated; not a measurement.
{"material": "A free film of tetragonal (P4₂/nmc) HfO2 with (101) faces, 5 layers of cations thick, at its crystal's own lattice, with 5 × (H2O taken up) on each face of the cell", "series": ["A free film of tetragonal (P4₂/nmc) HfO2 with (101) faces, 5 layers of cations thick, at its crystal's own lattice, with both faces ended alike. What changes is the ending.", "A free film of HfO2 with faces that come from the fluorite cube's {111}, 5 layers of cations thick, at its crystal's own lattice, with 5 × (H2O taken up) on each face of the cell. What changes is the phase and its face.", "A free film of tetragonal (P4₂/nmc) HfO2 with (101) faces, 5 layers of cations thick, at its crystal's own lattice, with n × (H2O taken up) on each face of the cell. What changes is the number n.", "A free film of a compound in the phase tetragonal (P4₂/nmc) with (101) faces, 5 layers of cations thick, at its crystal's own lattice, with 5 × (H2O taken up) on each face of the cell. What changes is the compound."], "method": "Plane-wave PAW DFT in VASP 6.6.1, with static nuclei and a 600 eV cutoff, on a neutral periodic film of Hf20O50H20 with 14 Å of vacuum and a dipole correction. It was cut from the crystal's r²SCAN+rVV10 structure (indexed on a cell of 3.565, 3.565 and 5.157 Å at 90.0°, 90.0° and 90.0°), with a face of 7.131 × 7.212 Å at 60.4°. Energies are on a 1×2 k-mesh that is shifted off Γ. Levels are on a 2×2 one with Γ, which can miss a band's edge, and so are HSE06's energies, as differences from r²SCAN+rVV10's. One-shot HSE06 is HSE06's energy and levels on r²SCAN+rVV10's orbitals, without self-consistency. There is no vibrational energy, substrate or electrode. The learned potential PET-MAD, with an electrostatic term of ours, relaxed 796 arrangements of a face on 1 cut of the crystal, with the inside held, and then 48 whole films. It also relaxed 19 starts made from the forms that like films take at another thickness or strain, in a smaller cell or in a like compound. With steps from PET-MAD, r²SCAN+rVV10 relaxed 10 structures, and this is the lowest that keeps the phase. The others ended +0.03, +0.08, +0.11, +0.12, -0.13, -0.13, -0.18, +0.41 and -0.72 eV from it. No larger cell was searched, and no other phase unless this film or a like one fell into it. Every atom was free, with no symmetry. The other functionals' values are single points on that structure and on its crystal's. By our own marks, a film keeps its phase if at most a twentieth of its middle layers' bonds break, as few are new, and as vectors they lie within 0.3 Å of the crystal's on average, and keep 40% of the differences between their lengths. A bond that moves by over 1.2 Å counts as broken.", "known_errors": ["r²SCAN+rVV10's adsorption energies of water, with no vibrations, against 10 heats measured on oxides' powders: 39% off on average (our mark is 25%), and 10 are too large in size; the changes between them are 59% off (mark 50%), and 26 of 33 go the right way. This missed our marks.", "r²SCAN+rVV10's adsorption energies of water and ammonia, with no vibrations, against 6 from thermal desorption off single faces of TiO2 and MgO: 24% off on average (our mark is 25%), and 5 are too large in size; the changes between them are 40% off (mark 50%), and 6 of 6 go the right way. This met our marks.", "r²SCAN+rVV10's surface energies with water, against 7 measured on powders: 62% off on average (our mark is 25%), and 0 are too large in size; the changes between them are 92% off (mark 50%), and 13 of 17 go the right way. This missed our marks.", "The crystals' ionisation energies in HSE06, one-shot or self-consistent, against 9 from photoemission on oxides and GaN: 7% off on average (our mark is 10%), and 3 are too large in size; the changes between them are 71% off (mark 50%), and 24 of 27 go the right way. This missed our marks.", "A search with twice the effort, from another seed, found a lower form, by over 0.02 J/m², in 3 of 34 films with an ending or moved ions that keep their phase. The largest gain was 0.09 J/m², or 8% of their mean surface energy.", "The records give the forms so found, but a film with no such start may have missed as much.", "With hydrogen on the faces, the levels depend on which of several nearly tied arrangements is lowest. In 33 of our first 94 watered films with several forms, those within 0.1 eV of each other differed by over 0.5 eV in the vacuum's step, and by up to 1.9 eV, or 30% of an ionisation energy.", "In PBEsol, Quantum ESPRESSO's energies for each area differ from VASP's by 1.1% on average, in 82 of our bare films.", "On average over the 348 of our bare HfO2 films that had both, one-shot HSE06 differs from self-consistent HSE06 by 0.3% in the energy for each area, +0.05 eV (+0.6%) in the ionisation energy and +0.13 eV (+2.5%) in the gap.", "Another code, our DFT code, with its own PAW files, puts the polar, antipolar and tetragonal crystals' r²SCAN+rVV10 energies over the monoclinic's within 2.1 meV per cation of VASP's, and within 3.5%."], "doubts": ["Some of these results are doubtful; see the notes after them."], "thickness_at_the_crystal's_density_nm": 1.47, "r²SCAN+rVV10_phase": "Of the 64 bonds that its middle has as cut, it has broken 0, and it has made 0 new. As vectors they lie 0.10 Å from the crystal's, and have 112% of the differences between their lengths. The coordination there is 6.6. So it keeps its phase. It is only metastable, as another film that was found lies 0.72 eV a cell (36 meV per cation) lower in r²SCAN+rVV10, at the same lattice. Of the 64 bonds that that one's middle has as cut, it has broken 8, and it has made 0 new. As vectors they lie 0.47 Å from the crystal's, and have 126% of the differences between their lengths. The coordination there is 6.6. So it has left its phase, as it was cut. Of the compound's crystals that we calculated, each turned and strained to fit, the nearest to its middle is polar orthorhombic (Pca2₁), with the atoms a root-mean-square 0.09 Å off, and the next is rhombohedral (R3), at 0.25 Å.", "energies": {"about": "The film's energy over that of its crystal and the gases, for the area of its two faces, so it's their mean. The cell takes up 10 H2O, as free molecules at 0 K.", "surface_energy_J_per_m2": {"r²SCAN+rVV10": -0.574, "r²SCAN": -0.569, "PBEsol": -0.628, "LDA": -1.09, "one-shot HSE06": -0.379}, "the_compound's_usual_phase": "monoclinic (P2₁/c)", "the_film's_energy_over_that_phase's_crystal_and_the_gases_meV_per_cation": {"r²SCAN+rVV10": -32.4, "r²SCAN": -11.2, "PBEsol": -40.3, "LDA": -189.6, "one-shot HSE06": 49.8}, "its_own_crystal's_part_of_that_meV_per_cation": {"r²SCAN+rVV10": 127.8, "r²SCAN": 147.5, "PBEsol": 134.8, "LDA": 114.6, "one-shot HSE06": 155.5}, "coverage": "11.18 × (H2O taken up) per nm²", "energy_of_the_change_from_the_bare_film_eV": {"for": "each (H2O taken up)", "r²SCAN+rVV10": -1.189, "r²SCAN": -1.052, "PBEsol": -1.043, "LDA": -1.433, "one-shot HSE06": -0.883, "methods_agree_on_the_sign": "yes"}}, "r²SCAN+rVV10_stress": {"about": "The film's stress beyond its crystal's, as the mean of its two faces. It's positive where a face would shrink, and x is along the cell's first axis.", "surface_stress_N_per_m": {"xx": -2.03, "yy": -1.09, "xy": -0.25}}, "levels_eV": {"the_top's_vacuum_over_the_bottom's": {"r²SCAN+rVV10": 0.01, "r²SCAN": 0.01, "PBEsol": 0.01, "LDA": 0.01}, "about_the_edges": "Against the vacuum beside each face. The film's own edges are its last filled and first empty levels, wherever in the film they lie. The crystal's edges are those of the bulk, placed by the mean potential at the middle layers' cations, so they leave out surface states and confinement.", "the_film's_own_edges": {"r²SCAN+rVV10": {"top": {"ionisation_energy": 5.67, "electron_affinity": 0.8}, "bottom": {"ionisation_energy": 5.66, "electron_affinity": 0.79}, "gap": 4.87}, "one-shot HSE06": {"top": {"ionisation_energy": 6.38, "electron_affinity": 0.75}, "bottom": {"ionisation_energy": 6.37, "electron_affinity": 0.75}, "gap": 5.63}}, "the_crystal's_edges": {"r²SCAN+rVV10": {"top": {"ionisation_energy": 5.63, "electron_affinity": 0.45}, "bottom": {"ionisation_energy": 5.62, "electron_affinity": 0.44}, "gap": 5.18}, "one-shot HSE06": {"top": {"ionisation_energy": 6.33, "electron_affinity": -0.01}, "bottom": {"ionisation_energy": 6.33, "electron_affinity": -0.02}, "gap": 6.35}}, "change_in_the_crystal's_ionisation_energy_from_the_bare_film_as_the_faces'_mean": {"r²SCAN+rVV10": -2.06, "one-shot HSE06": -2.05, "methods_agree_on_the_sign": "yes"}}, "r²SCAN+rVV10_structure": {"about": "Coordinations are Hoppe's effective ones, with their weighted bond lengths. An anion's charge is Bader's, with its hydrogens'. A face's anions are those down to 1.2 Å under its outer layer of cations.", "space_group_within_0.05_A": "P-1", "its_cut_leaves_two_like_faces": true, "the_crystal": {"coordination": 6.8, "bond_A": 2.143, "bader_charge_e": 2.68, "anions": ["8 O on 4 cations at 2.21 Å, -1.34 e"]}, "layers_of_cations_from_the_top": {"coordination": [6.3, 6.4, 6.6, 6.4, 6.3], "bond_A": [2.109, 2.128, 2.139, 2.127, 2.109], "bader_charge_e": [2.66, 2.67, 2.68, 2.67, 2.66]}, "spacings_between_them_A": [2.976, 2.953, 2.955, 2.976], "their_changes_from_the_crystal's_percent": [1.5, 0.7, 0.8, 1.5], "each_face's_anions_and_any_foreign_ones_inside": {"top": ["4 O on 3 cations at 2.09 Å, -1.31 e", "2 O on 4 cations at 2.19 Å, -1.34 e", "2 OH on 1 cation at 2.13 Å, -0.70 e", "1 OH on 2 cations at 2.21 Å, -0.71 e", "1 OH on 3 cations at 2.29 Å, -0.69 e", "1 OH2 on 0 cations, -0.00 e", "2 OH2 on 1 cation at 2.38 Å, -0.02 e"], "bottom": ["4 O on 3 cations at 2.09 Å, -1.31 e", "2 O on 4 cations at 2.19 Å, -1.34 e", "2 OH on 1 cation at 2.13 Å, -0.70 e", "1 OH on 2 cations at 2.21 Å, -0.71 e", "1 OH on 3 cations at 2.29 Å, -0.69 e", "1 OH2 on 0 cations, -0.00 e", "2 OH2 on 1 cation at 2.38 Å, -0.02 e"]}, "cell_A": [[7.131, 0.0, 0.0], [3.565, 6.269, 0.0], [0.0, 0.0, 33.9]], "fractional_positions": {"H": "0.9477 0.8793 0.7937; 0.2190 0.4700 0.7622; 0.1907 0.9426 0.7607; 0.0164 0.7870 0.7522; 0.2763 0.1090 0.7485; 0.5351 0.2110 0.7450; 0.7523 0.2207 0.7408; 0.9755 0.3548 0.7402; 0.4797 0.6176 0.7323; 0.8896 0.6342 0.7223; 0.5343 0.0155 0.2778; 0.9449 0.0321 0.2677; 0.4488 0.2949 0.2599; 0.6719 0.4296 0.2592; 0.8893 0.4388 0.2552; 0.1482 0.5405 0.2516; 0.4077 0.8629 0.2479; 0.2336 0.7068 0.2393; 0.2051 0.1795 0.2379; 0.4762 0.7716 0.2063", "O": "0.0754 0.7938 0.7784; 0.2738 0.3551 0.7432; 0.2740 0.9771 0.7419; 0.6921 0.1249 0.7383; 0.8284 0.4335 0.7309; 0.9582 0.7072 0.7089; 0.4380 0.6095 0.7056; 0.4275 0.0930 0.6860; 0.9609 0.0824 0.6800; 0.5715 0.3037 0.6545; 0.0629 0.3749 0.6533; 0.6365 0.7313 0.6530; 0.1915 0.7007 0.6471; 0.2793 0.9779 0.6155; 0.7803 0.9508 0.6146; 0.7900 0.3924 0.6054; 0.2973 0.3973 0.5949; 0.9259 0.6226 0.5694; 0.4367 0.6336 0.5694; 0.9774 0.0492 0.5621; 0.4932 0.0405 0.5604; 0.1114 0.2777 0.5264; 0.6096 0.2839 0.5259; 0.1452 0.7084 0.5184; 0.6405 0.7117 0.5153; 0.7839 0.9378 0.4852; 0.2798 0.9415 0.4817; 0.8137 0.3659 0.4742; 0.3122 0.3726 0.4737; 0.9291 0.6103 0.4399; 0.4467 0.6008 0.4380; 0.9883 0.0151 0.4309; 0.4989 0.0277 0.4307; 0.1269 0.2529 0.4054; 0.6351 0.2572 0.3947; 0.6436 0.6995 0.3854; 0.1441 0.6709 0.3846; 0.2319 0.9492 0.3532; 0.7879 0.9182 0.3470; 0.3620 0.2740 0.3469; 0.8528 0.3463 0.3457; 0.4635 0.5673 0.3202; 0.9973 0.5563 0.3141; 0.9865 0.0401 0.2945; 0.4659 0.9423 0.2912; 0.5960 0.2162 0.2692; 0.7323 0.5252 0.2618; 0.1505 0.6723 0.2581; 0.1505 0.2944 0.2569; 0.3485 0.8565 0.2217", "Hf": "0.2689 0.4335 0.6820; 0.2842 0.9120 0.6741; 0.7432 0.9687 0.6735; 0.7734 0.4153 0.6704; 0.6150 0.7590 0.5895; 0.1238 0.7420 0.5873; 0.1078 0.2650 0.5868; 0.6161 0.2492 0.5852; 0.9657 0.0715 0.5011; 0.9582 0.5785 0.5002; 0.4662 0.0721 0.5001; 0.4591 0.5782 0.4990; 0.8080 0.4014 0.4149; 0.3174 0.3844 0.4133; 0.3009 0.9083 0.4130; 0.8099 0.8906 0.4105; 0.6511 0.2343 0.3297; 0.6815 0.6808 0.3266; 0.1402 0.7376 0.3261; 0.1555 0.2159 0.3182"}}, "notes_on_the_results": {"doubts": ["Any faces with which it leaves its phase are passed over, so its faces needn't be those that it has at other thicknesses.", "The bare film that its change counts from is only metastable, 0.09 J/m² over one that has left the phase, in r²SCAN+rVV10.", "No barrier towards the lower film was calculated, so this one may only rest on a shoulder on the way there.", "Some of its molecules are on no cation, and can turn at little cost, so its levels and the vacuum's step are those of just one of many nearly tied arrangements."]}, "run_times": ["a crystal's r²SCAN+rVV10 relaxation in VASP, with steps from PET-MAD, 6 runs (12 atoms): 264 to 519 s each on 8 vCPUs (AMD EPYC).", "a search of the faces with the learned potential PET-MAD, 5 runs (60 to 90 atoms): 212 to 1,478 s each on 16 vCPUs (AMD EPYC, Intel Xeon).", "a film's r²SCAN+rVV10 relaxation in VASP, with steps from PET-MAD, 3 runs (60 atoms): 738 to 1,629 s each on 16 vCPUs (AMD EPYC, Intel Xeon).", "a film's r²SCAN+rVV10 relaxation in VASP, with steps from PET-MAD, 13 runs (90 atoms): 403 to 2,204 s each on 32 vCPUs (AMD EPYC, Intel Xeon).", "relaxations with the learned potential PET-MAD, 4 runs (60 to 90 atoms): 65 to 395 s each on 8 vCPUs (AMD EPYC, Intel Xeon).", "a film's single points in VASP, in r²SCAN+rVV10, r²SCAN, PBEsol and the LDA, with Bader's charges by critic2 (90 atoms): 933 s on 32 vCPUs (Intel Xeon).", "a film's one-shot HSE06 single point in VASP, after one in r²SCAN+rVV10 (90 atoms): 1,029 s on 32 vCPUs (Intel Xeon).", "a crystal's single points in VASP, in r²SCAN+rVV10, r²SCAN, PBEsol and the LDA, with Bader's charges by critic2, 2 runs (12 atoms): 244 to 288 s each on 8 vCPUs (AMD EPYC).", "a crystal's one-shot HSE06 single point in VASP, after one in r²SCAN+rVV10, 3 runs (12 atoms): 135 to 234 s each on 8 vCPUs (AMD EPYC).", "a crystal's r²SCAN+rVV10 relaxation in VASP, with steps from PET-MAD, 3 runs (12 to 24 atoms): 415 to 482 s each on 16 vCPUs (AMD EPYC).", "a crystal's single points in VASP, in r²SCAN+rVV10, r²SCAN, PBEsol and the LDA, with Bader's charges by critic2 (12 atoms): 176 s on 16 vCPUs (AMD EPYC).", "a film's single points in VASP, in r²SCAN+rVV10, r²SCAN, PBEsol and the LDA, with Bader's charges by critic2 (60 atoms): 1,176 s on 16 vCPUs (AMD EPYC).", "a film's one-shot HSE06 single point in VASP, after one in r²SCAN+rVV10 (60 atoms): 1,180 s on 16 vCPUs (AMD EPYC).", "a molecule's r²SCAN+rVV10 relaxation in VASP, and its single points in the other functionals (3 atoms): 457 s on 16 vCPUs (AMD EPYC)."]}